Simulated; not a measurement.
{"film": "amorphous ZrO₂", "guest": "Ni", "charge": "0", "method": "Plane-wave PAW DFT in our DFT code, at Γ, in fixed periodic cells with one added atom of the guest. Many starts were proposed by a learned potential, and r²SCAN found every structure here, with a cutoff of 330 eV, coarse grids and a held total spin. Energies are single points at those structures, with a free spin and the program's search for lower electronic states, in r²SCAN, r²SCAN+rVV10 and PBEsol at 570 eV, and in HSE06 and DD-PBE0 at 510 eV. (The cutoffs are smooth, and the program's warnings quote their upper ends, 10% higher.) Another method may prefer another site, spin or path than r²SCAN's. DD-PBE0 is PBE0 with 1/ε∞ of exact exchange, here 0.22. A full shell with a wide gap was tested for a magnetic state only in r²SCAN. There is no spin–orbit coupling, and no thermal or zero-point term. A cell's highest filled and lowest empty Kohn–Sham levels are given where they lie at the guest, shifted for its images, which can put them outside the gap.", "cells": "The film is modelled by 6 periodic cells, with no surface, which were chosen from 12 for a low energy and a wide gap. First the learned potential PET-MAD-S 1.6 quenched them from the melt at a median rate of about 70 K/ps, with springs to keep hot anions from pairing. r²SCAN, in an earlier build of our DFT code, then aged each by keeping whichever of over 100 local disturbances lowered it, and r²SCAN+rVV10 relaxed it to zero stress. This record uses 3 of them.", "check_against_measurements": "This film and charge haven't been checked. In the method's main check, which it missed, singly charged ions' barriers in SiO₂ and As₂Se₃ were about a quarter too low. Six looser comparisons were from 56% too low to 31% too high, and four disputed or doubtful measurements were missed by factors of 2 to 9.", "known_errors": "Cells' barriers scatter by a median 21% of their mean. A missed chain leaves a barrier too high, and a missed site too low. Searched twice as hard from another seed, 11 barriers under 2.8 eV moved by a mean of 7% (37% at worst). Higher ones are usually too high: 11 moved by a mean of 12% (39% at worst), mostly downwards. The RPA, at r²SCAN's structures, differed from 113 full shells' barriers by a mean of 4%, and VASP's r²SCAN from 14 barriers by 1%. In cells four times as large, 9 barriers at charge +1 moved by a mean of 1.4%, and 3 other saddles weren't found again. Real films have rarer and deeper traps, and other defects, than a few small cells do.", "film_alone": {"atoms_in_a_cell": {"O": 72, "Zr": 36}, "density_g_per_cm3": 5.51, "r²SCAN_permittivity_at_Γ_as_a_median_of_three_cells": {"static": 21.48, "optical": 4.61}, "gap_at_Γ_eV": {"r²SCAN": 4.1, "r²SCAN+rVV10": 4.09, "PBEsol": 3.59, "HSE06": 5.17, "DD-PBE0": 5.66}}, "definitions": "A cell's barrier is the highest top on the lowest chain of hops found that takes the guest from its lowest site to a site at least 10 Å away, and counts from the lowest site. The search, in r²SCAN, pulled the guest from the low sites in many directions, ran elastic bands between some of them, converged the saddles that mattered, and relaxed to both sides of each. The other methods were run only at the first site and r²SCAN's one or two highest tops, so they can miss their own highest. It's that atom's own barrier, with no field and no other defect. The charge is the whole cell's, and the barrier has no correction for its images. The film's strain energy is that of its atoms as they stand, with the guest taken away, over the untouched film. Its lasting change compares the last site with the first, each emptied and relaxed. Two of the film's atoms count as bonded up to 0.33 Å over their covalent radii's sum, unless both are Si, Ge, B or P and they share two or more N, O or C neighbours. A bond is listed as broken or made only if their distance also changes by over 0.5 Å, and a metal's contacts with metals, Si or Ge aren't listed.", "this_charge's_mean_energy_over_the_stablest_at_mid-gap_eV": {"r²SCAN": 1.81, "HSE06": 2.69}, "mean_barrier_eV": {"r²SCAN": 1.82, "r²SCAN+rVV10": 1.84, "PBEsol": 1.59, "HSE06": 1.93, "DD-PBE0": 1.9}, "methods_spread_percent_of_r²SCAN's": 19, "methods_agree_on_the_cells'_order": true, "rates": {"about": "log₁₀ of the rate a second of such a move, from each method's mean barrier, with an assumed prefactor of 10¹³ a second, no field, and the film and the charge unchanged. An error of 0.2 eV is 1.5 powers of ten at 400 °C.", "100 °C": {"r²SCAN": -11.6, "r²SCAN+rVV10": -11.9, "PBEsol": -8.5, "HSE06": -13.1, "DD-PBE0": -12.7, "r²SCAN's_slowest_and_fastest_cells": [-15.8, -7.1]}, "400 °C": {"r²SCAN": -0.6, "r²SCAN+rVV10": -0.8, "PBEsol": 1.1, "HSE06": -1.4, "DD-PBE0": -1.2, "r²SCAN's_slowest_and_fastest_cells": [-2.9, 1.8]}}, "by_cell": {"cell 1": {"search": "349 pulls and 33 bands met 111 sites and 23 converged saddles, in 8,971 force calls, of which the last 3,793 gained little or nothing.", "barrier_eV": {"r²SCAN": 1.49, "r²SCAN+rVV10": 1.49, "PBEsol": 1.44, "HSE06": 1.79, "DD-PBE0": 1.72}, "r²SCAN": {"lowest_site": {"film's_bonds_changed": {"broken": {"Zr–O": 3}, "made": {"Zr–O": 2}}, "neighbours_Å": "O 1.84, O 1.85, O 2.01, Zr 2.45", "guest's_Bader_charge_e": 0.22, "cell's_moment_μB": 0, "highest_filled_level": {"over_the_film's_valence_edge_eV": 1.78, "share_on_the_guest": 0.59}, "film's_strain_energy_eV": 1.27, "atoms_within_3.6_Å_of_the_guest_xyz": "O 1.17 0.05 -1.42; O -1.15 -0.20 1.43; O -1.40 1.02 -1.03; Zr 1.51 1.80 0.71; Zr 0.01 -1.92 1.80; Zr 2.53 -1.21 -0.51; Zr -2.86 0.15 0.24; O -0.75 -2.03 -1.92; Zr -0.46 -0.14 -2.86; O 1.21 -2.68 0.10; O -0.02 2.26 2.10; O 3.04 0.50 0.54; O 1.50 -0.75 2.81; O 0.64 3.28 -0.51; Zr -1.10 3.02 -1.58"}, "highest_top": {"distance_from_the_lowest_site_Å": 1.1, "film's_bonds_changed_since_then": "none", "neighbours_Å": "O 1.88, O 1.94, O 2.04, O 2.25, Zr 2.31, Zr 2.58", "guest's_Bader_charge_e": 0.31, "cell's_moment_μB": 0, "highest_filled_level": {"over_the_film's_valence_edge_eV": 2.16, "share_on_the_guest": 0.7}, "film's_strain_energy_eV": 1.08, "atoms_within_3.6_Å_of_the_guest_xyz": "O -1.07 0.08 -1.55; O -0.92 -1.13 1.28; O 0.48 1.21 1.57; O 1.57 -0.63 -1.48; Zr 2.08 1.01 0.11; Zr -2.46 -0.76 -0.17; Zr -0.57 2.15 -1.89; O 1.19 2.64 -0.92; Zr -1.18 0.87 2.68; O -2.70 0.84 1.25; Zr 0.37 -2.74 1.44; Zr -0.01 -0.98 -3.18; O 1.90 -1.62 2.38; O 0.41 1.12 -3.37; O 3.56 -0.35 0.19; O 1.50 -3.25 -0.33"}, "hops": [{"top_eV": 1.49, "neighbours_at_the_top_Å": "O 1.88, O 1.94, O 2.04, O 2.25, Zr 2.31, Zr 2.58", "next_site_eV": 0.81, "neighbours_there_Å": "O 1.76, O 1.81, Zr 2.58", "guest_moves_Å": 1.7, "film's_largest_move_Å": 1.0, "lesser_sites_passed": 1}, {"top_eV": 1.25, "top_is": "the highest point of a pull or a band, as no saddle converged", "neighbours_at_the_top_Å": "O 1.81, O 1.93, O 2.07, O 2.31, Zr 2.40", "next_site_eV": 0.42, "neighbours_there_Å": "O 1.76, O 1.80, Zr 2.42", "guest_moves_Å": 2.9, "film's_largest_move_Å": 0.9, "lesser_sites_passed": 3}, {"top_eV": 0.92, "neighbours_at_the_top_Å": "O 1.89, O 1.90, O 2.20, O 2.39", "next_site_eV": 0.38, "neighbours_there_Å": "O 1.88, O 1.92, O 2.11, Zr 2.56, Zr 2.62", "guest_moves_Å": 1.2, "film's_largest_move_Å": 0.5}, {"top_eV": 1.3, "neighbours_at_the_top_Å": "O 1.83, O 2.07, O 2.42, O 2.46, Zr 3.15", "next_site_eV": 0.93, "neighbours_there_Å": "O 1.84, O 1.95, Zr 2.93", "guest_moves_Å": 3.6, "film's_largest_move_Å": 0.6, "lesser_sites_passed": 2}, {"top_eV": 1.26, "neighbours_at_the_top_Å": "O 1.95, O 1.97, O 2.30, O 2.40, Zr 2.82", "next_site_eV": 0.9, "neighbours_there_Å": "O 1.86, O 1.88, O 2.17, O 2.38, Zr 2.56, Zr 2.63", "guest_moves_Å": 1.6, "film's_largest_move_Å": 0.3}, {"top_eV": 1.49, "neighbours_at_the_top_Å": "O 1.83, O 1.85, O 2.06, Zr 2.60", "next_site_eV": 0.52, "neighbours_there_Å": "O 1.84, O 1.86, O 2.18, O 2.33, Zr 2.59", "guest_moves_Å": 2.4, "film's_largest_move_Å": 0.8, "lesser_sites_passed": 1}], "film's_bonds_changed_at_the_end": {"broken": {"Zr–O": 2}, "made": {"Zr–O": 3}}, "lasting_change_in_the_film_eV": -0.13}}, "cell 2": {"search": "313 pulls and 16 bands met 94 sites and 27 converged saddles, in 8,222 force calls, of which the last 3,702 gained little or nothing.", "barrier_eV": {"r²SCAN": 1.84, "r²SCAN+rVV10": 1.87, "PBEsol": 1.52, "HSE06": 1.85, "DD-PBE0": 1.83}, "r²SCAN": {"lowest_site": {"film's_bonds_changed": "none", "neighbours_Å": "O 1.86, O 1.86", "guest's_Bader_charge_e": 0.29, "cell's_moment_μB": 0, "highest_filled_level": {"over_the_film's_valence_edge_eV": 2.68, "share_on_the_guest": 0.83}, "film's_strain_energy_eV": 0.7, "atoms_within_3.6_Å_of_the_guest_xyz": "O -0.99 -0.51 -1.48; O 0.93 0.15 1.61; Zr 0.41 -1.84 1.83; O -0.35 2.64 0.11; Zr -2.22 -1.57 -0.11; O -2.85 0.50 0.53; O 2.90 0.32 -0.73; O -0.44 -3.03 0.31; O -1.58 -1.34 2.39; Zr -1.88 2.22 1.29; Zr 2.92 0.45 1.32; O 1.23 0.17 -3.14; O 1.47 -2.27 -2.04; O 2.19 -2.43 1.01; Zr -0.86 -0.03 -3.42"}, "highest_top": {"distance_from_the_lowest_site_Å": 4.0, "film's_bonds_changed_since_then": {"broken": {"Zr–O": 1}, "made": {"Zr–O": 1}}, "neighbours_Å": "O 1.77, O 1.94, Zr 2.31, O 2.40, Zr 2.50", "guest's_Bader_charge_e": 0.32, "cell's_moment_μB": 0, "highest_filled_level": {"over_the_film's_valence_edge_eV": 2.41, "share_on_the_guest": 0.79}, "film's_strain_energy_eV": 1.06, "atoms_within_3.6_Å_of_the_guest_xyz": "O 1.26 -1.24 0.07; O -0.85 1.74 0.01; Zr 0.21 1.14 1.99; O -2.28 -0.67 -0.38; Zr -1.63 0.66 -1.78; O -0.21 -0.67 -2.51; O 2.62 0.55 -1.19; Zr 1.90 -1.32 -1.97; O 0.03 -0.76 2.98; O 2.19 0.25 2.29; O -1.76 0.98 2.68; Zr 3.31 -0.42 0.65; Zr 1.03 -3.22 0.76; O 1.60 2.69 1.50"}, "hops": [{"top_eV": 1.84, "neighbours_at_the_top_Å": "O 1.77, O 1.94, Zr 2.31, O 2.40, Zr 2.50", "next_site_eV": 0.68, "neighbours_there_Å": "O 1.83, O 1.87, O 2.26, Zr 2.85", "guest_moves_Å": 5.9, "film's_largest_move_Å": 0.5, "lesser_sites_passed": 4}, {"top_eV": 1.8, "neighbours_at_the_top_Å": "O 1.91, O 2.05, O 2.24, O 2.26, Zr 2.57, Zr 2.60, Zr 2.61", "next_site_eV": 0.76, "neighbours_there_Å": "O 1.89, O 1.90, Zr 2.60", "guest_moves_Å": 1.9, "film's_largest_move_Å": 0.5}, {"top_eV": 1.33, "neighbours_at_the_top_Å": "O 1.87, O 2.31, Zr 2.90", "next_site_eV": 0.56, "neighbours_there_Å": "O 1.83, O 1.86", "guest_moves_Å": 1.7, "film's_largest_move_Å": 0.2}, {"top_eV": 1.05, "neighbours_at_the_top_Å": "O 1.89, O 2.05, O 2.18, O 2.35, Zr 2.59", "next_site_eV": 0.6, "neighbours_there_Å": "O 1.85, O 1.86, O 2.15", "guest_moves_Å": 1.3, "film's_largest_move_Å": 0.2}, {"top_eV": 1.53, "neighbours_at_the_top_Å": "O 1.96, O 1.97, O 2.28, Zr 2.51", "next_site_eV": 0.56, "neighbours_there_Å": "O 1.87, O 1.93, O 2.11, Zr 2.69", "guest_moves_Å": 2.6, "film's_largest_move_Å": 0.6, "lesser_sites_passed": 3}, {"top_eV": 1.11, "top_is": "a site with next to no barrier beside it", "neighbours_at_the_top_Å": "O 1.86, O 2.03, O 2.31, O 2.37, Zr 2.40", "next_site_eV": 1.11, "neighbours_there_Å": "O 1.86, O 2.03, O 2.31, O 2.37, Zr 2.40", "guest_moves_Å": 0.4, "film's_largest_move_Å": 0.5}], "film's_bonds_changed_at_the_end": {"made": {"Zr–O": 1}}, "lasting_change_in_the_film_eV": 0.0}}, "cell 3": {"search": "489 pulls and 18 bands met 116 sites and 35 converged saddles, in 10,694 force calls, of which the last 3,757 gained little or nothing.", "barrier_eV": {"r²SCAN": 2.13, "r²SCAN+rVV10": 2.16, "PBEsol": 1.82, "HSE06": 2.14, "DD-PBE0": 2.14}, "r²SCAN": {"lowest_site": {"film's_bonds_changed": {"broken": {"Zr–O": 1}, "made": {"Zr–O": 1}}, "neighbours_Å": "O 1.84, O 1.84, O 2.41, Zr 2.76", "guest's_Bader_charge_e": 0.2, "cell's_moment_μB": 0, "highest_filled_level": {"over_the_film's_valence_edge_eV": 2.13, "share_on_the_guest": 0.83}, "film's_strain_energy_eV": 0.91, "atoms_within_3.6_Å_of_the_guest_xyz": "O 1.52 -0.85 0.57; O -1.63 0.39 -0.75; O -1.28 -1.43 1.46; Zr -0.53 0.81 -2.43; Zr 1.59 2.25 0.20; Zr 0.35 -2.64 1.18; O -0.76 -2.72 -0.75; O 1.50 1.42 2.21; Zr -2.86 -1.09 0.04; O 2.74 1.17 -1.00; O 0.01 2.77 -1.58; Zr 3.27 -0.85 -0.66; O 2.19 -1.78 -2.23"}, "highest_top": {"distance_from_the_lowest_site_Å": 2.7, "film's_bonds_changed_since_then": {"broken": {"Zr–O": 3}, "made": {"Zr–O": 1}}, "neighbours_Å": "O 1.95, O 1.97, O 2.06, O 2.37, Zr 2.40, Zr 2.44", "guest's_Bader_charge_e": 0.39, "cell's_moment_μB": 0, "highest_filled_level": {"over_the_film's_valence_edge_eV": 2.43, "share_on_the_guest": 0.74}, "film's_strain_energy_eV": 1.21, "atoms_within_3.6_Å_of_the_guest_xyz": "O 1.62 -1.08 0.03; O 0.46 1.56 -1.11; O -1.82 0.10 -0.96; O 0.54 0.04 2.30; Zr -1.55 1.84 0.06; Zr -0.07 -2.43 0.13; O -0.03 -1.63 -2.02; Zr 2.09 0.04 -1.75; O -1.74 -1.78 1.60; Zr 2.44 0.14 1.69; O 1.90 2.20 1.40; O -2.49 1.34 1.70; Zr -2.04 -1.49 -2.32; O 0.58 -2.86 2.06; O 3.49 0.79 -0.04; Zr -0.44 -1.45 3.26"}, "hops": [{"top_eV": 1.67, "neighbours_at_the_top_Å": "O 1.93, O 2.01, O 2.35, O 2.44, Zr 2.49, Zr 2.59", "next_site_eV": 1.17, "neighbours_there_Å": "O 1.87, O 1.90, O 2.12, O 2.29, Zr 2.46, Zr 2.58", "guest_moves_Å": 2.3, "film's_largest_move_Å": 0.6, "lesser_sites_passed": 2}, {"top_eV": 2.13, "neighbours_at_the_top_Å": "O 1.95, O 1.97, O 2.06, O 2.37, Zr 2.40, Zr 2.44", "next_site_eV": 1.45, "neighbours_there_Å": "O 1.87, O 1.92, O 2.02, O 2.05, Zr 2.42, Zr 2.43", "guest_moves_Å": 1.7, "film's_largest_move_Å": 0.6}, {"top_eV": 1.66, "neighbours_at_the_top_Å": "O 1.87, O 1.90, O 1.94, O 2.25, Zr 2.53, Zr 2.54, Zr 2.60, Zr 2.63", "next_site_eV": 1.42, "neighbours_there_Å": "O 1.84, O 1.85, O 2.02, Zr 2.47", "guest_moves_Å": 0.9, "film's_largest_move_Å": 0.4}, {"top_eV": 1.62, "neighbours_at_the_top_Å": "O 1.86, O 2.04, O 2.12, O 2.26, Zr 2.35", "next_site_eV": 0.57, "neighbours_there_Å": "O 1.80, O 1.84", "guest_moves_Å": 2.4, "film's_largest_move_Å": 0.3, "lesser_sites_passed": 1}, {"top_eV": 1.5, "neighbours_at_the_top_Å": "O 1.93, O 2.18, O 2.41, Zr 2.45, Zr 2.62", "next_site_eV": 0.54, "neighbours_there_Å": "O 1.90, O 1.92, O 2.28", "guest_moves_Å": 2.9, "film's_largest_move_Å": 0.3, "lesser_sites_passed": 1}, {"top_eV": 0.87, "top_is": "the highest point of a pull or a band, as no saddle converged", "neighbours_at_the_top_Å": "O 1.88, O 1.92, O 2.30, Zr 2.67", "next_site_eV": 0.38, "neighbours_there_Å": "O 1.89, O 1.98, O 2.42, Zr 2.50", "guest_moves_Å": 1.5, "film's_largest_move_Å": 0.2, "lesser_sites_passed": 1}], "film's_bonds_changed_at_the_end": {"broken": {"Zr–O": 1}, "made": {"Zr–O": 1}}, "lasting_change_in_the_film_eV": -0.12}}}, "doubts": ["Some of these results are doubtful; see the notes after them."], "notes_on_the_results": {"doubts": ["At the highest top in cell 3, the program questions the state or energy in DD-PBE0 (unconfirmed_nonmagnetic_state)."]}, "run_times": ["further relaxations at one charge, in r²SCAN at the searches' cutoff, in our DFT code, 3 runs (109 atoms): 75 to 81 s each on one H100.", "a stretch of the search for hops, in r²SCAN at the searches' cutoff, in our DFT code, 3 runs (109 atoms): 1,082 to 1,347 s each on one H100.", "single points in r²SCAN, with the search for lower states, in our DFT code, 11 runs (108 to 109 atoms): 88 to 1,680 s each on 8 vCPUs (AMD EPYC, AMD EPYC 9755, Intel Xeon, Intel Xeon 6975P-C).", "single points in r²SCAN, then r²SCAN+rVV10, then PBEsol, with the search for lower states, in our DFT code, 8 runs (109 atoms): 375 to 899 s each on 8 vCPUs (AMD EPYC 9755, Intel Xeon 6975P-C, Intel Xeon Platinum 8375C).", "single points in HSE06, then DD-PBE0, with the search for lower states, in our DFT code, 6 runs (109 atoms): 41 to 64 s each on one H100.", "single points in HSE06, then DD-PBE0, with the search for lower states, in our DFT code, 2 runs (109 atoms): 1,161 to 1,329 s each on 16 vCPUs (AMD EPYC 9755, Intel Xeon 6975P-C).", "relaxations of the film with the guest taken out, in r²SCAN at the searches' cutoff, in our DFT code, 3 runs (108 atoms): 148 to 276 s each on 4 vCPUs (AMD EPYC, AMD EPYC 9755).", "bands that could complete a lower chain, in r²SCAN at the searches' cutoff, in our DFT code (109 atoms): 22 s on one H100."]}